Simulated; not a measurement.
{"material": "amorphous C₆₄Si₂₂N₁₄ at 2.626 g/cm³", "nominal_atomic_percent": {"C": 64.0, "N": 14.0, "Si": 22.0}, "how_its_cells_were_made": "Learned potentials (NEPs) cooled 6 melts of about 100 atoms (starting temperature 4200 to 4500 K) at 9.9 to 38 K/ps, at the stated density. Of several coolings of each, the amorphous one of lowest energy was annealed by the learned potential PET-MAD. The amorphous ones were 3 from NEP89. VASP, in r²SCAN+rVV10 without spin, then relaxed each glass's atoms at 0 K. Springs hindered gas molecules from forming while it was hot. The density is an input. So fast a quench leaves far more dangling bonds than a real film has, and the composition may really crystallise or unmix.", "cells": 3, "density": {"method": "It's an input.", "g_per_cm3": 2.63}, "pressure": {"method": "The static pressure at that density, in r²SCAN+rVV10 by our DFT code.", "known_error": "It was within 1.5 GPa of VASP's in 19 films. It depends on the quench, and isn't a prediction of a deposited film's stress.", "gpa": -0.8}, "thermal_conductivity": {"method": "Calculated by the harmonic theory of Allen and Feldman, in r²SCAN+rVV10 without spin, by our plane-wave PAW DFT code. That relaxed each cell's atoms again at its volume, to 0.003 eV/Å, and found its force constants by perturbation theory, at 500 eV and the k-point (¼, ¼, ¼). They were interpolated to 4×4×4 wavevectors, with the long-ranged forces of the Born charges. Those forces are left out in cells 1 and 2, where the filled and empty levels at that k-point, which may be a defect's, lie within 0.5 eV, and the levels there are smeared by 0.05 eV. A mode's diffusivity sums its couplings to the others by the heat flux, and we gave that sum's delta function a Gaussian's standard deviation of 2.2 meV, which is four spacings of the lower half of the modes. The modes have Bose–Einstein statistics, and the structure is frozen at every temperature. Anharmonicity, the long free paths of sound waves, any electrons' heat and a film's interfaces are left out.", "known_error": "It failed its check, and can read far too low. For 17 films of silicon nitride, silicon and carbon at room temperature, it gave a median 0.7 of the measured value, and 0.4 to 1.0 for eight in ten. It told them apart no better than one constant does. Hydrogenated silicon came out at a third of the measured value, and a bulk diamond-like carbon at under a tenth. Three carbon films read 0.8 to 1.5 at room temperature, and 0.4 to 0.9 at 100 K.", "numerical_tests": "In tests on ten networks' cells, more k-points moved the value at 300 K by 1% or less, and the Born charges' forces by up to 3%. Twice the atoms raised silicon's by 11%. VASP's force constants, with our own sum, agreed within about 1% in one cell.", "cautions": ["Some of these results are doubtful; see the notes after them."], "at_300_k_w_per_m_k": 1.39, "its_standard_error_over_the_cells": 0.04, "by_cell_at_300_k_w_per_m_k": {"1": 1.46, "2": 1.37, "3": 1.32}, "thermal_diffusivity_at_300_k_mm2_per_s": 0.713, "by_temperature_w_per_m_k": {"100 K": 0.463, "150 K": 0.776, "200 K": 1.03, "250 K": 1.23, "300 K": 1.39, "400 K": 1.59, "500 K": 1.72, "600 K": 1.8}, "notes_on_the_results": {"cautions": ["In every cell, halving or doubling the Gaussian changes the value at 100 K by 14 to 20%."]}}, "minimum_thermal_conductivity": {"method": "Cahill and Pohl's formula, for comparison, with the speeds of sound from Voigt's averages of VASP's r²SCAN+rVV10 elastic constants. For those a learned potential proposed how the ions follow a strain.", "known_error": "For 17 films, the value at 300 K was a median 0.75 of the measured one, and 0.55 to 1.5 for eight in ten. It told them apart no better than one constant does.", "longitudinal_and_transverse_speeds_km_per_s": [11.1, 6.44], "at_300_k_w_per_m_k": 1.7, "at_high_temperature_w_per_m_k": 2.9}, "thermodynamics": {"method": "Our harmonic sums over the same r²SCAN+rVV10 modes of our DFT code, at constant volume.", "known_error": "They weren't checked against measurements. They leave out anharmonicity, expansion, the glass transition and the configurational entropy.", "heat_capacity_j_per_g_k": {"100 K": 0.152, "150 K": 0.308, "200 K": 0.465, "250 K": 0.611, "300 K": 0.74, "400 K": 0.948, "500 K": 1.1, "600 K": 1.21}, "vibrational_entropy_at_300_k_j_per_k_and_mole_of_atoms": 8.07, "zero_point_energy_mev_per_atom": 135.0}, "vibrations": {"method": "Our sums over the same harmonic r²SCAN+rVV10 modes and Allen–Feldman diffusivities of our DFT code, with the cells pooled. A participation ratio is 1 where all atoms share a mode's energy equally.", "known_error": "They weren't checked against measurements. In four cells of various glasses, VASP's wavenumbers agreed within about 5 cm⁻¹ (root mean square). So small a cell describes the lowest band poorly, and overstates a localised mode's participation ratio.", "columns": ["per cent of the modes", "their mean diffusivity in mm²/s", "per cent of the conductivity at 300 K", "their mean participation ratio at Γ", "per cent of the infrared intensity at Γ, by the Born charges of cell 3"], "by_wavenumber_per_cm": {"0 to 100": [0.7, 2.991, 6.4, 0.02, 0.0], "100 to 200": [4.6, 1.352, 17.7, 0.36, 1.1], "200 to 300": [8.5, 0.934, 21.1, 0.39, 2.0], "300 to 400": [10.7, 0.774, 19.7, 0.41, 3.5], "400 to 500": [9.8, 0.677, 13.6, 0.44, 5.4], "500 to 600": [9.0, 0.557, 8.6, 0.45, 4.5], "600 to 700": [9.2, 0.468, 6.1, 0.43, 6.0], "700 to 800": [9.1, 0.317, 3.3, 0.34, 10.8], "800 to 900": [8.4, 0.232, 1.7, 0.25, 14.3], "900 to 1000": [6.7, 0.195, 0.9, 0.21, 12.3], "1000 to 1100": [4.5, 0.19, 0.4, 0.19, 4.6], "1100 to 1200": [4.0, 0.148, 0.2, 0.17, 5.8], "1200 to 1300": [3.6, 0.089, 0.1, 0.14, 3.6], "1300 to 1400": [4.2, 0.065, 0.1, 0.15, 4.8], "1400 to 1500": [3.4, 0.058, 0.0, 0.11, 8.9], "1500 to 1600": [2.5, 0.057, 0.0, 0.09, 2.2], "1600 to 1700": [0.7, 0.02, 0.0, 0.07, 0.5], "1700 to 1800": [0.2, 0.003, 0.0, 0.04, 0.0], "2000 to 2100": [0.1, 0.016, 0.0, 0.02, 9.6]}}, "notes_on_the_results": {"remarks": ["3 of the 6 melts ended with crystallites or stacked layers, and are left out."]}, "run_times": ["r²SCAN+rVV10 relaxation, perturbation theory and Allen–Feldman sums in our DFT code, 2 runs (100 atoms): 354 to 419 s each on 16 vCPUs (AMD EPYC).", "r²SCAN+rVV10 relaxation, perturbation theory with a field and Allen–Feldman sums in our DFT code (100 atoms): 536 s on 16 vCPUs (AMD EPYC)."]}